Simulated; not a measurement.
{"formula": "CaAl2Br8", "space_group": "C2/m", "property": "effective masses", "method": {"name": "r²SCAN+rVV10 without spin–orbit coupling or phonons, as the bare bands' conductivity masses, averaged over each edge's carriers at 300 K", "program": "The DFT code and BoltzTraP2 26.3.1", "known_error": "We have no test on bands as narrow as its holes', whose masses depend strongly on the functional, and whose real carriers often hop as small polarons, while in our tests the electrons' masses of 12 semiconductors were 8% off HSE06's."}, "notes": ["A carrier's mass is the harmonic mean over directions.", "The distance to the next band is the least at one k-point, among the states within 0.1 eV of the edge.", "The remaining notes are on the crystal's structure and ground state.", "The gap of a halide in r²SCAN+rVV10 is typically 25 to 35% too narrow, by our tests."], "caution": "The crystal's structure or ground state is in some doubt; see the notes after the results.", "structure": {"cell": {"a": 13.671, "b": 8.131, "c": 6.539, "beta": 95.88}, "sites": [["Ca", "2a", 0, 0, 0], ["Al", "4i", 0.1842, 0, 0.635], ["Br", "4i", 0.1791, 0, 0.2781], ["Br", "4i", 0.3445, 0, 0.7628], ["Br", "8j", 0.0972, 0.2257, 0.744]], "relaxed_in": "r²SCAN+rVV10", "starting_structure": "a calculated one from the Open Quantum Materials Database"}, "values": {"electron_mass_mₑ": 0.47, "electron_masses_by_direction_mₑ": {"at 17° from the normal to the bc plane": 0.39, "at 17° from c": 0.49, "along b": 0.57}, "electron_density_of_states_mass_mₑ": 0.46, "effective_density_of_conduction_states_at_300_K_per_cm3": 7.9e+18, "conduction_bottom_at": "Γ", "distance_to_the_next_conduction_band_eV": 0.71, "hole_mass_mₑ": 5.1, "hole_masses_by_direction_mₑ": {"along b": 2.8, "along [101]": 7.2, "at 21° from c": 11}, "hole_density_of_states_mass_mₑ": 5.1, "effective_density_of_valence_states_at_300_K_per_cm3": 2.9e+20, "valence_top_at": "Γ", "distance_to_the_next_valence_band_eV": 0.05}, "ground_state": {"method": "r²SCAN+rVV10", "program": "dft", "energy_above_hull_meV_per_atom": 0, "magnetic_order": "none"}, "notes_on_the_results": {"notes": ["The remaining notes are on the crystal's structure and ground state.", "The crystal's relaxation moved far from the starting structure."]}, "run_times": {"this_property": ["r²SCAN+rVV10 single point with band energies, 6 runs (11 atoms, 30 k-points): from 8 s (bands at 48 k-points) to 19 s (bands at 320 k-points) on 16 vCPUs, summing to 72 s.", "BoltzTraP2, band interpolation and Boltzmann transport (11 atoms, 7 bands, 548 irreducible k-points): 24 s on 4 vCPUs (AMD EPYC).", "Together these used 21 vCPU-minutes."]}}